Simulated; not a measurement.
{"formula": "HfTaV2Ge2", "space_group": "P4mm", "property": "Bader charges", "method": {"name": "r²SCAN, with Bader's analysis of the density", "program": "our DFT code", "known_error": "In our tests on over 100 crystals, our DFT code's and VASP's mean charges of an element differed by 0.01 e in the median, and by about 0.3 e at most, in perchlorates, where our DFT code's match a calculation with all the electrons."}, "notes": ["Sites are numbered by element in the order of the structure's list, and are given only where an element's atoms differ by 0.05 e or more.", "A Bader charge is not an oxidation state: in a salt it's usually smaller, and in an alloy it also counts how the atoms share the space.", "Our own script averages the atoms' charges, and gives any maximum of the density on a bond between two like atoms of a non-metal or metalloid to those atoms.", "Electrons between the atoms, as in an electride, count as an atom's unless the density has a maximum there.", "The values leave out spin–orbit coupling."], "caution": "The crystal's structure or ground state is in some doubt; see the notes after the results.", "structure": {"cell": {"a": 3.631, "c": 7.181}, "sites": [["Hf", "1a", 0, 0, 0], ["Ta", "1b", 0.5, 0.5, 0.2712], ["V", "2c", 0.5, 0, 0.632], ["Ge", "1a", 0, 0, 0.3787], ["Ge", "1b", 0.5, 0.5, 0.887]], "relaxed_in": "r²SCAN", "starting_structure": "a calculated one from the Open Quantum Materials Database"}, "values": {"mean_charges_e": {"Hf": 1.43, "Ta": 0.74, "V": 0.57, "Ge": -1.66}, "charges_of_unlike_sites_e": {"Ge1": -1.6, "Ge2": -1.72}, "mean_basin_volumes_Å3": {"Hf": 14.2, "Ta": 17.3, "V": 11.8, "Ge": 19.8}}, "ground_state": {"method": "r²SCAN", "program": "our DFT code", "energy_above_hull_meV_per_atom": 16, "magnetic_order": "antiferromagnetic", "kind_of_order_is_decided_in_this_method": false}, "notes_on_the_results": {"notes": ["The remaining notes are on the crystal's structure and ground state.", "The magnetic order is undecided, since the lowest states are too close to rank with confidence. Only some starts reach its moments, and DFT often gives such a metal moments that the real one lacks, so this one's may not be real."]}, "run_times": {"this_property": ["Our DFT code, r²SCAN single point with Bader charges (6 atoms, 968 k-points, spin-polarised): 3.5 min on 4 vCPUs (AMD EPYC)."]}}